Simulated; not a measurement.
{"formula": "CdInPSe", "space_group": "R3m", "property": "point defect", "of": {"defect": "O on P's site"}, "method": {"name": "HSE06 supercell at one k-point, with the atoms held where r²SCAN+rVV10 left them after a search in PBEsol, and corrected for its size", "program": "VASP 6.6.1, with our DFT code for the band gap and the permittivities, and pydefect 0.10.1 for the correction"}, "notes": ["Charges from +1 to −1 were calculated, in a supercell of 48 atoms whose images lie 11.2 Å apart. There, at one mean-value k-point, away from Γ, VASP relaxed ten defect structures with PBEsol, and then, with r²SCAN+rVV10, the best at each charge that the defect held. A relaxation stops, often at its first step in the second functional, once it is predicted to gain under 4 meV more in the first or 8 meV in the second, and that gain is counted. One that runs out of steps may have up to 50 meV left. The size correction (after Kumagai and Oba) uses a static permittivity of 11.3 to 11.4 by axis.", "Only the nearest neighbours are listed, so longer bonds may be left out."], "caution": "The crystal's structure or ground state is in some doubt; see the notes after the results.", "structure": {"cell": {"a": 4.211, "c": 20.953}, "sites": [["Cd", "3a", 0, 0, 0], ["In", "3a", 0, 0, 0.4903], ["P", "3a", 0, 0, 0.1207], ["Se", "3a", 0, 0, 0.6165]], "relaxed_in": "r²SCAN+rVV10", "starting_structure": "a calculated one, made by putting other elements into a structure from the Materials Project or the Crystallography Open Database and relaxing it with the learned potential PET-OMat"}, "values": {"host_band_gap_eV": 1.36, "stable_charges": [1, 0], "transition_levels": [{"charges": "+1/0", "above_valence_band_eV": 1.34, "below_conduction_band_eV": 0.02}]}, "ground_state": {"method": "r²SCAN+rVV10", "program": "our DFT code", "energy_above_hull_meV_per_atom": 18, "magnetic_order": "none"}, "notes_on_the_results": {"notes": ["VASP then ran HSE06 on three of the defect's structures and on the perfect cell, with the atoms held. Those are the states that were stable in r²SCAN or might become so, and the hybrid hasn't tested any other charge. The valence-band top is the perfect cell's highest level, moved by r²SCAN's step from its k-point to the true top, and the gap of 1.4 eV is HSE06's by our DFT code.", "As the Fermi level rises through the gap, the defect's charge goes from +1 to 0. (+1/0) lies 1.34 eV above the valence-band top and 0.02 eV below the conduction-band bottom. No negative state was found to be stable in the gap (though the crossing (0/−1) lies only 0.30 eV inside the conduction band).", "Counting from the valence-band top, the study from r²SCAN+rVV10's energies, in the same gap, has (+1/0) at 1.23 eV.", "At a charge of +1, it has 3 In at 2.31 Å and 1 Cd at 2.41 Å, where P had 1 Cd at 2.53 Å and 3 In at 2.55 Å. At a charge of 0, with one unpaired electron and 50% of the atoms' spin on three In, one Cd and two P, it has 3 In at 2.27 Å and 1 Cd at 2.37 Å, where P had 1 Cd at 2.53 Å and 3 In at 2.55 Å.", "The remaining notes are on the crystal's structure and ground state.", "At its size, the gap in r²SCAN+rVV10 is typically 20 to 40% too narrow, by our tests, and can be under half the real one."], "on_the_method": {"known_error": "Twenty donors' levels were 0.13 eV from measured ones on average, but the eight deeper than 0.1 eV were 0.3 off and the worst 1.2."}}, "run_times": {"this_property": ["Our DFT code, r²SCAN single point, 2 runs (4 atoms): 6 s (108 k-points) and 8 s (392 k-points) on 4 vCPUs (AMD EPYC).", "Our DFT code, r²SCAN single point with band energies, 5 runs (4 atoms): from 7 s (242 k-points, bands at 12 k-points) to 17 s (242 k-points, bands at 150 k-points) on 4 vCPUs (AMD EPYC), summing to 50 s.", "Our DFT code, HSE06 single point with band energies (4 atoms, 196 k-points, bands at 1 k-point): 36 s on 16 vCPUs (AMD EPYC).", "Our DFT code, r²SCAN DFPT Γ-point phonons, permittivity and Born charges with their ground state (4 atoms, 242 k-points, 1,323-point k-mesh for the density and further k-points of its own for the field's response): 41 s on 16 vCPUs (AMD EPYC).", "pydefect, finite-size charge corrections, 12 runs: 2 to 3 s each on 4 vCPUs, summing to 34 s.", "Its runs, timed or not, include those on the perfect crystal, and the semilocal search for the defect's structures."]}}